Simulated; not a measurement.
{"formula": "Au2Ga2Sn", "space_group": "P6_3/mmc", "property": "electric field gradients and quadrupole couplings", "method": {"name": "r²SCAN", "program": "dft", "known_error": "These runs use's own PAW data, which differ from the ground state's."}, "notes": ["The gradients are for atoms at rest. Vzz is the tensor's principal value of largest size. A coupling is the size of eQVzz/h, for the isotope's tabulated quadrupole moment Q (Stone, IAEA, INDC(NDS)-0833, 2021).", "Spin–orbit coupling is left out, which can move the gradients at and beside Au and Sn. In our tests it moved some heavy elements' by next to nothing, and Bi's in Bi₂Se₃ by over half."], "caution": "Some of these results are doubtful; see the notes after them.", "values": {"sites": {"Au": {"Vzz_1e21_V_per_m2": -4.34, "asymmetry": 0.0, "Vzz_axis": "along c (towards a neighbouring Ga)", "isotope": "197Au", "quadrupole_coupling_size_MHz": 57.3, "highest_NQR_line_MHz": 28.7}, "Ga": {"Vzz_1e21_V_per_m2": -1.66, "asymmetry": 0.0, "isotope": "69Ga", "quadrupole_coupling_size_MHz": 6.88, "highest_NQR_line_MHz": 3.44}, "Sn": {"Vzz_1e21_V_per_m2": 9.93, "asymmetry": 0.0}}}, "structure": {"cell": {"a": 4.28, "c": 12.853}, "sites": [["Au", "4f", "1/3", "2/3", 0.1368], ["Ga", "4f", "1/3", "2/3", 0.5652], ["Sn", "2b", 0, 0, 0.25]], "relaxed_in": "r²SCAN", "starting_structure": "a calculated one, made by putting other elements into a structure from the Materials Project or the Crystallography Open Database and relaxing it with the learned potential PET-OMat"}, "ground_state": {"method": "r²SCAN", "program": "dft", "energy_above_hull_meV_per_atom": 0, "magnetic_order": "none"}, "notes_on_the_results": {"notes": ["By Löwdin's projections in the DFT code, Au's d orbitals hold 9.54 electrons, and dxy + dx²−y² − (dxz + dyz)/2 − dz² is +0.01, with z along the axis of Vzz. These counts move charge from anions to cations, so they compare only between sites with like neighbours, and to about 0.03 electron. A positive imbalance makes Vzz more positive, but uneven p orbitals, which aren't counted, often outweigh it.", "The gradient at Au is less sure than the known error says. Those of linear gold(I) were 11 to 38% too small, and those of square-planar gold(III) up to 1.9 mm/s off, most of all where the measured one is near zero.", "At Ga and Sn, a coarser mesh of k-points may change the gradient by up to a quarter, or by 0.04 × 10²¹ V/m² where it is small."]}, "run_times": {"this_property": ["r²SCAN single point with electric field gradients (10 atoms, 2,527 k-points): 38 s on 4 vCPUs (Intel Xeon).", "r²SCAN single point with electric field gradients on a coarser k-mesh as a check (10 atoms, 1,125 k-points): 44 s on 4 vCPUs (Intel Xeon).", "r²SCAN single point (10 atoms, 576 k-points): 27 s on 4 vCPUs (AMD EPYC).", "Together these used 7.3 vCPU-minutes."]}}